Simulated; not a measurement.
{"formula": "Ca2RhZrO6", "space_group": "P2_1/c", "property": "lattice thermal conductivity", "of": {"temperature_K": 600}, "method": {"name": "the phonons' Boltzmann equation with three-phonon, four-phonon and isotope scattering but none by electrons or spins, and wave-like tunnelling between branches, on forces from r²SCAN", "program": "The DFT code, phono3py 4.13 and FourPhonon 1.3, with our own scripts for the force constants", "known_error": "In our test of r²SCAN near 300 K on 7 crystals with such strongly damped phonons, it was typically a factor of 1.4 from the measured value, and mostly too low. None of those was a metal or a magnet, or held hydrogen."}, "notes": ["The crystal is taken as perfectly ordered, and any mixing of its elements on one kind of site, as in a solid solution, would usually lower the conductivity, and greatly if their masses differ widely.", "The conductivity is a mean over directions, for the perfect lattice as it is at 0 K, whether or not that survives to this temperature.", "The force constants were fitted to the forces in 70 randomly displaced supercells, without the long-range forces of Born charges, which need a gap.", "The forces are those of the ferromagnetic state that was calculated, at 0 K. Heat that the spins carry is left out, and so is their scattering of phonons. That scattering would lower the lattice's part, above all where the spins are disordered.", "In r²SCAN the crystal has no gap, or one of under 0.1 eV. Heat that electrons carry, which is most of a good metal's, is left out, and so is their scattering of phonons. In our test, InAs, InSb and black phosphorus, whose calculated gaps are under 0.1 eV, came within 13% of their measured conductivities. Cu, TiC and θ-TaN came within 15% of the lattice's part in published calculations that have that scattering, but W was 4 times as high. Al was about 2 to 3.5 times as high as published even without it. TiN, HfN, TaC and NbC, which were checked for their high values, were 4 to 9 times as high as published lattice parts.", "The strongest bonds set the cubic forces' share, which says little of a loosely held atom.", "The carriers' medians are weighted by the heat that each mode carries, and that of the free path needn't be the product of the other two. These medians follow whichever modes still carry the heat, so more scattering can raise them.", "Branches are counted from the lowest at each wavevector.", "The phonons' mesh has 315 wavevectors, and a listed mode's share of the heat is that of all its equivalent wavevectors together. The modes nearest Γ also stand for the longer waves that the mesh misses, so their shares, and those of the lowest frequencies, depend on the mesh.", "Tunnelling between branches is in the conductivity, and is left out of the shares of the heat and of the medians.", "An element's sites are numbered in the order in which the structure lists them.", "The heat capacity and the diffusivity too are the vibrations' alone.", "The supercells' electrons are smeared by 0.2 eV, which weakens any anomaly that comes from the Fermi surface.", "Wavevectors q are in the reciprocal axes of the conventional cell.", "The remaining notes are on the crystal's structure and ground state.", "r²SCAN can choose the wrong magnetic order, or give one to a crystal that really has none."], "caution": "Some of these results are doubtful; see the notes after them.", "structure": {"cell": {"a": 5.493, "b": 5.648, "c": 9.513, "beta": 124.97}, "sites": [["Ca", "4e", 0.2333, 0.0525, 0.7493], ["Rh", "2a", 0, 0, 0], ["Zr", "2d", 0.5, 0, 0.5], ["O", "4e", 0.1444, 0.211, 0.4496], ["O", "4e", 0.2415, 0.7037, 0.4475], ["O", "4e", 0.3389, 0.0298, 0.2427]], "relaxed_in": "r²SCAN", "starting_structure": "a calculated one from the Alexandria database"}, "values": {"conductivity_W_per_m_K": 3.3, "conductivity_by_axis_W_per_m_K": {"a": 3.1, "b": 3.1, "c": 3.2}, "principal_conductivities_W_per_m_K": [3.0, 3.1, 3.7], "isotopically_pure_conductivity_W_per_m_K": 3.3, "conductivity_in_100_nm_grains_W_per_m_K": 2.7, "frequency_below_which_heat_is_carried_in_100_nm_grains_cm-1": {"50%": 85, "90%": 230}, "percent_of_heat_by_the_lowest_three_branches_in_100_nm_grains": 69, "lattice_thermal_diffusivity_mm2_per_s": 1.0, "isochoric_heat_capacity_MJ_per_m3_K": 3.22, "heat_carriers": {"median_free_path_nm": 19, "median_speed_km_per_s": 3.7, "median_lifetime_ps": 4.5, "percent_of_heat_capacity_that_carries_half_the_heat": 0.43}, "frequency_below_which_heat_is_carried_cm-1": {"50%": 74, "90%": 201}, "percent_of_heat_by_frequency_cm-1": {"0 to 50": 23, "50 to 100": 49, "100 to 150": 13, "150 to 200": 5, "200 to 250": 4, "250 to 300": 2, "over 300": 4}, "percent_of_heat_by_branch": {"1": 25, "2": 23, "3": 27, "4": 4, "5": 3, "6": 1, "7 to 60": 17}, "modes_that_carry_the_most_heat": [{"branch": 3, "at": "q = (1/9, 0, 0)", "equivalent_wavevectors": 2, "frequency_cm-1": 57, "speed_km_per_s": 6.8, "lifetime_ps": 11, "percent_of_heat": 3.8}, {"branch": 3, "at": "q = (0, 1/7, 1/5)", "equivalent_wavevectors": 4, "frequency_cm-1": 89, "speed_km_per_s": 7.0, "lifetime_ps": 5.3, "percent_of_heat": 3.5}, {"branch": 3, "at": "q = (0, 1/7, 0)", "equivalent_wavevectors": 2, "frequency_cm-1": 63, "speed_km_per_s": 7.3, "lifetime_ps": 7.5, "percent_of_heat": 3.5}, {"branch": 3, "at": "q = (0, 0, 1/5)", "equivalent_wavevectors": 2, "frequency_cm-1": 67, "speed_km_per_s": 7.5, "lifetime_ps": 7.6, "percent_of_heat": 3.2}, {"branch": 3, "at": "q = (1/9, 0, −1/5)", "equivalent_wavevectors": 2, "frequency_cm-1": 54, "speed_km_per_s": 6.8, "lifetime_ps": 9.7, "percent_of_heat": 3.1}, {"branch": 3, "at": "q = (1/9, 1/7, −1/5)", "equivalent_wavevectors": 4, "frequency_cm-1": 84, "speed_km_per_s": 6.8, "lifetime_ps": 4.8, "percent_of_heat": 3.0}, {"branch": 3, "at": "q = (1/9, 1/7, 0)", "equivalent_wavevectors": 4, "frequency_cm-1": 86, "speed_km_per_s": 6.9, "lifetime_ps": 4.0, "percent_of_heat": 2.5}, {"branch": 1, "at": "q = (1/9, 0, −1/5)", "equivalent_wavevectors": 2, "frequency_cm-1": 32, "speed_km_per_s": 4.4, "lifetime_ps": 16, "percent_of_heat": 2.2}], "heat_capacity_weighted_anharmonic_linewidth_percent_of_frequency": 4.5, "cubic_forces_at_classical_thermal_displacements_percent_of_harmonic": 22, "four_phonon_percent_of_heat_carrying_phonons_scattering": 13, "tunnelling_percent_of_conductivity": 22}, "ground_state": {"method": "r²SCAN", "program": "dft", "energy_above_hull_meV_per_atom": 34, "magnetic_order": "ferromagnetic"}, "notes_on_the_results": {"notes": ["The direction of the lowest principal value lies 20° from a.", "The conductivity would be 13% higher without four-phonon scattering, and unchanged in the relaxation-time approximation.", "Our own correction for the longest sound waves, which phono3py's mesh samples poorly, gives 15% of the conductivity.", "The grains' walls are taken to scatter every phonon. The conductivity in grains includes 0.74 W/(m K) of tunnelling, which was calculated again with the walls' scattering added to the modes' widths.", "Tunnelling isn't calculated again for the mean values without four-phonon scattering and with one isotope of each element, but is held at 0.74 W/(m K).", "By the fitted force constants, the lowest optical mode at Γ is 102 cm⁻¹, with 32% of its kinetic energy on Zr, 24% on Ca, 23% on O (11% on O2 and 11% on O1) and 22% on Rh; and the lowest mode of the waves that double the cell, at q = (0, 0, 1/2), is 75 cm⁻¹, moving the atoms mostly along a, with 31% of its kinetic energy on Zr, 24% on O, 24% on Rh and 21% on Ca. A mode can be low because its atoms are heavy, so these shares needn't show which atom is held most loosely.", "At 600 K its phonons are strongly damped. Heat then also shifts their frequencies, which is left out, and can change the value by a third or more.", "A separate calculation of its harmonic spectrum, by frozen waves, found no imaginary mode at its own wavevectors.", "The remaining notes are on the crystal's structure and ground state.", "Without a U, the gap in r²SCAN of a compound with moments on an open d shell can be several times too narrow.", "The ground state leaves out spin–orbit coupling, which is strong on Rh, and can change or remove the moments, and with them the order and any gap."]}, "run_times": {"this_property": ["Drawing of randomly displaced supercells: 2 s on 4 vCPUs (AMD EPYC).", "r²SCAN single point, 74 runs (spin-polarised): from 39 s (60 atoms, 30 k-points) to 4.3 min (100 atoms, 48 k-points) on 16 vCPUs, summing to 2.5 h.", "phono3py and FourPhonon, phonon Boltzmann transport with three-phonon scattering and randomly sampled four-phonon processes, after a fit of force constants to given forces (20 atoms, 315 three-phonon q-points): 5.6 min on 16 vCPUs (Intel Xeon).", "Together these used 41 vCPU-hours."]}}